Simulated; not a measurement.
{"fragment": "Ru(PF3)2", "formula": "RuP2F6", "covered_by": "Si*, 14 in the cell, or 14.4 a nm²", "face": "CsCl-type RuSi(110)", "about": "Part of a network of reactions for the thermal atomic layer deposition of RuSi on itself. The slab was cut from the crystal at rev-vdW-DF2's lattice (a = 2.931 Å), and is 6.3 Å thick, with its lowest 50% of atoms held and Ru and Si outermost. In rev-vdW-DF2 it had the lowest surface energy of 8 endings of 5 low-index faces that aren't polar, each in its smallest cell, at chemical potentials midway between those of the film's equilibria with its two neighbouring solids. In rev-vdW-DF2's tests of this slab with Cl, CO and an adatom, a finer k-mesh than the energies' moved an energy of adsorption by up to 0.03 eV (1.5%), a wider cell (where the site was the same) by 0.02 eV (1.1%), and more held layers by 0.04 eV (2.2%), where the percentages are of those energies' mean size. The film is taken to be this form of the crystal, though it may grow in another, or be amorphous.", "method": "Plane-wave PAW DFT in our DFT code. rev-vdW-DF2 made the structures and vibrations, from starts that learned potentials proposed, and r²SCAN+rVV10, optB88-vdW and RPBE are single points on those structures. optB88-vdW is close kin to rev-vdW-DF2, so their agreement shows little. RPBE has no dispersion, so it binds large fragments too weakly, to the slab and to each other. A star marks what is adsorbed. Energies are electronic, with no zero-point energy unless they say so. PET-MAD ran with D3 dispersion. The slab is Ru32Si32, with its lowest 32 atoms held, in a cell of 0.97 nm² by 25 Å, with a dipole correction. Its k-mesh is 2×2 shifted for structures and 3×3 for energies, which are extrapolated from a Gaussian smearing of 0.2 eV. Each energy had a search for lower electronic states. rev-vdW-DF2's also tested for a magnet, and the other methods have spin only where it found one. In a bond or a structure the slab's atoms are marked (s) and the layer's (l), and z is from the slab's highest atom under the layer alone. Atoms count as bonded within 1.22 times the sum of their covalent radii plus 0.1 Å, and hollows of different stacking aren't told apart. Wavenumbers are with the slab held still, so by the reduced mass the stretch of a bond to one of its atoms is too low, by up to about half where that atom is much the lighter. The layer is held still too, so the stretch of a heavy atom's bond to one of its light atoms can be several times too low. The layer serves as the surface. Its atoms stay near their places in the lowest arrangement found in which all touch the slab, and none of the slab's moves by over about 1.8 Å. Each energy is taken against that layer alone. Whatever the equation names is added to the whole layer. Whether such a layer would form, or last at a process's temperature, isn't tested here.", "the_layer_alone_in_rev-vdW-DF2": {"copies_by_their_bonds": {"Si to 1 Ru and 1 Si": 10, "Si to 2 Ru and 1 Si": 4}, "contacts_of_bonding_length_between_copies": {"Si–Si": 22}}, "known_errors": ["Against 9 binding energies of H, O and small molecules on Ru, Rh and Ir, derived from measurements, the mean absolute error was 0.33 eV (29% of the mean size) in rev-vdW-DF2, 0.49 (43%) in r²SCAN+rVV10, 0.33 (29%) in optB88-vdW and 0.29 (25%) in RPBE. In rev-vdW-DF2, all of them were too strong. RPBE's error is mostly that of NH₃ and two alkanes, which it binds too weakly or not at all. In rev-vdW-DF2, 7 differences between them of over 0.2 eV (0.61 on average) were 25% off, and 100% had the right sign. So rev-vdW-DF2 missed our pass mark (0.2 eV and 25%, with differences under 50% off and 85% right in sign). Trends between faces are barely tested. No measured case had a halogen, a precursor or a large ligand, or was on Mo or a compound.", "In all 26 whole reactions that were checked against tabulated enthalpies (of metal halides, carbonyls and RuO₄), all four methods put the way from the gaseous precursor to the film too far uphill, by a mean 1.6 to 1.9 eV a molecule (47% to 57% of the mean size). Their spread doesn't show this error, and how it's shared among the steps is unknown.", "That check is of clean faces. Among spectators only two values were checked, water's binding among O on Ru and CO's barrier to burning among O on Rh (with 0.44 of a layer, against the measured 0.5), and the mean absolute error was 0.18 eV (20% of the mean size) in rev-vdW-DF2, 0.33 (37%) in r²SCAN+rVV10, 0.18 (21%) in optB88-vdW and 0.27 (30%) in RPBE. These are too few for a pass.", "A lower arrangement may exist. A fragment that is no step's reactant has seldom had such a start.", "Of 161 random states and tops on covered faces, a search twice as long from another seed found one lower by over 0.1 eV for 29 (18%), by 1.12 eV at most, and only a higher one for 25. It found one for 1 of the 2 that had none.", "In 14 random cases with no spin in the narrower cells, VASP's r²SCAN+rVV10 gave the saddles' heights over their two ends within 0.008 eV of this program's on average (1.0% of their mean size), and 0.04 eV at worst."], "search": "The learned potential PET-MAD relaxed 112 starts, and then 96 changes to the lowest. Another learned potential relaxed the lowest again, with more starts. DFT relaxed 5 of the proposed structures.", "reaction": "Ru(solid) + 6 HF(g) + 2 PH3(g) → Ru(PF3)2* + 6 H2(g)", "its_energy_eV": {"covered": {"rev-vdW-DF2": -5.6, "r²SCAN+rVV10": -6.19, "optB88-vdW": -6.1, "RPBE": -3.93, "range": "2.26 eV, 41% of their mean size (0.59 eV without RPBE)", "signs": "agree"}, "clean": {"rev-vdW-DF2": -4.48, "r²SCAN+rVV10": -5.18, "optB88-vdW": -4.85, "RPBE": -2.79}}, "rise_from_the_clean_face_eV": {"rev-vdW-DF2": -1.12, "r²SCAN+rVV10": -1.01, "optB88-vdW": -1.26, "RPBE": -1.14, "range": "0.25 eV, 22% of their mean size (0.25 eV without RPBE)", "signs": "agree"}, "in_rev-vdW-DF2": {"bonded": "Ru to 4 Si", "bonded_on_the_clean_face": "Ru to 2 Ru and 2 Si", "bonds_to_the_slab_Å": {"Ru1–Si(l)": [2.33, 2.43, 2.47, 2.59]}, "own_bonds_Å": {"Ru1–P3": 2.24, "F2–P3": 1.58, "P3–F4": 1.59, "P3–F5": 1.59, "Ru1–P7": 2.24, "F6–P7": 1.58, "P7–F8": 1.59, "P7–F9": 1.59}, "bader_charge_e": -0.63, "bader_charges_e": {"Ru1": -0.45, "F2": -0.79, "P3": 2.31, "F4": -0.81, "F5": -0.8, "F6": -0.79, "P7": 2.32, "F8": -0.81, "F9": -0.81}, "work_function_eV": {"the_layer_alone": 4.31, "with_it": 5.04}, "wavenumbers_cm-1": "25 31 35 40 58 97 112 130 151 192 194 208 248 275 292 349 352 362 367 479 495 769 782 787 799 809 862", "structure_Å": "Ru1 0.00 0.00 3.70; F2 -0.45 -1.20 6.79; P3 -0.15 -1.57 5.29; F4 -1.26 -2.70 5.15; F5 1.07 -2.55 5.57; F6 0.19 1.44 6.69; P7 0.09 1.71 5.14; F8 -1.09 2.78 5.21; F9 1.28 2.76 5.06; Si(l) 0.35 -2.01 2.30; Si(l) -0.26 1.24 1.74; Si(l) -2.35 0.15 2.61; Si(l) 2.22 0.29 2.75"}, "doubts": ["Some of these results are doubtful; see the notes after them."], "notes_on_the_results": {"doubts": ["Ru(PF3)2* moves an atom of the slab or the layer by 1.3 Å, so it doesn't simply lie on the face as that was cut."]}, "run_times": ["a search for a fragment's layers with the learned potential PET-MAD (84 atoms): 1,604 s on 16 vCPUs (AMD EPYC).", "anneals by molecular dynamics, and relaxations with a learned potential, and not DFT (78 atoms): 102 s on one shared H100.", "relaxations with a learned potential, and not DFT, 2 runs (78 to 87 atoms): 2 to 41 s each on one shared H100.", "rev-vdW-DF2 relaxation of a slab in our DFT code, 10 runs (78 to 87 atoms): 53 to 328 s each on 16 vCPUs (AMD EPYC, Intel Xeon).", "rev-vdW-DF2 single point on a slab in our DFT code, with a search for lower electronic states, 4 runs (78 to 87 atoms): 32 to 235 s each on 16 vCPUs (AMD EPYC, Intel Xeon).", "a search for a fragment's poses with the learned potential PET-MAD (87 atoms): 1,046 s on 16 vCPUs (AMD EPYC).", "r²SCAN+rVV10 single point on a slab in our DFT code, with a search for lower electronic states, 2 runs (78 to 87 atoms): 114 to 115 s each on 16 vCPUs (AMD EPYC).", "optB88-vdW single point on a slab in our DFT code, with a search for lower electronic states, 2 runs (78 to 87 atoms): 36 to 37 s each on 16 vCPUs (AMD EPYC).", "RPBE single point on a slab in our DFT code, with a search for lower electronic states, 2 runs (78 to 87 atoms): 26 to 47 s each on 16 vCPUs (AMD EPYC, Intel Xeon).", "rev-vdW-DF2 force constants of an adsorbate by finite differences in our DFT code, 2 runs (87 atoms): 280 to 435 s each on 16 vCPUs (AMD EPYC, Intel Xeon)."]}